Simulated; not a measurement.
{"formula": "Hf3Ir2Zn", "space_group": "P4/mmm", "property": "relaxed structure and formation energy", "method": {"name": "r²SCAN", "program": "dft", "known_error": "On alloys and other crystals with few anions or none in our tests, it missed measured formation enthalpies by 0.05 eV per atom and volumes by 1.5% on average. Its competing phases and elements may have used any of our builds. Put on one zero, their energies agreed within 0.13 meV per atom in nine of ten, but about one magnetic run in fifty ended in another state."}, "notes": ["A learned potential took the relaxation's first steps, and DFT finished it. No distortion of lower symmetry was looked for, except any that an order of spins or orbitals brings, so the crystal may be unstable against one.", "The values with spin–orbit coupling rest on a further run, with no atom moved. All the others leave it out.", "The hull is built from a list of measured and predicted phases of these elements, in the same method. Most of those were relaxed by a learned potential and then loosely by DFT, which in a few left the potential's cell as it was.", "In our tests the cohesive energies of 22 transition metals missed by 0.4 eV per atom on average, and a compound carries its elements' errors in proportion.", "The states at the Fermi level are averaged over about 0.1 eV.", "A label such as Hf1 counts that element's sites, in the structure's order.", "The formation energy is relative to hcp Hf, fcc Ir and hcp Zn.", "Our list of phases has no other structure of this formula, so none was compared."], "values": {"formation_energy_eV_per_atom": -0.734, "energy_above_hull_meV_per_atom": 84, "cohesive_energy_eV_per_atom": 6.54, "band_gap_eV": 0.0, "states_at_fermi_level_per_eV_per_atom": 0.56, "unenhanced_sommerfeld_coefficient_mJ_per_K2_per_mol_of_atoms": 1.33, "density_g_per_cm3": 15.58, "volume_Å3_per_atom": 17.5, "magnetic_order": "none", "formation_energy_with_spin_orbit_eV_per_atom": -0.736, "band_gap_with_spin_orbit_eV": 0.0, "states_at_fermi_level_with_spin_orbit_per_eV_per_atom": 0.57, "dimensions_of_bonding": 3, "is_polar": false, "nearest_neighbours_Å": {"Hf–Ir": 2.81, "Hf–Zn": 2.86}, "neighbours": {"Hf1": "8 Ir at 2.84 Å and 6 Hf (2 at 3.10 and 4 at 3.34 Å)", "Hf2": "4 Ir at 2.81 Å, 4 Zn at 2.86 Å and 6 Hf (1 at 3.10, 1 at 3.23 and 4 at 3.34 Å)", "Ir": "8 Hf (4 at 2.81 and 4 at 2.84 Å), 1 Zn at 3.13 Å and 1 Ir at 3.15 Å", "Zn": "8 Hf at 2.86 Å, 2 Ir at 3.13 Å and 4 Zn at 3.34 Å"}, "lowest_mixture_of_other_formulas": [{"formula": "Hf2Ir", "space_group": "Pnma", "share_of_atoms": 0.5, "formation_energy_eV_per_atom": -0.812, "structure_is_from": "OQMD"}, {"formula": "HfIrZn", "space_group": "Cmcm", "share_of_atoms": 0.5, "formation_energy_eV_per_atom": -0.824, "structure_is_from": "OQMD"}], "energy_above_that_mixture_meV_per_atom": 84}, "structure": {"cell": {"a": 3.339, "c": 9.418}, "sites": [["Hf", "1a", 0, 0, 0], ["Hf", "2g", 0, 0, 0.3287], ["Ir", "2h", 0.5, 0.5, 0.1672], ["Zn", "1d", 0.5, 0.5, 0.5]], "relaxed_in": "r²SCAN", "before_relaxation": {"source": "a calculated one from the Alexandria database", "space_group": "P4/mmm", "cell": {"a": 3.345, "c": 9.534}, "sites": [["Hf", "1a", 0, 0, 0], ["Hf", "2g", 0, 0, 0.3281], ["Ir", "2h", 0.5, 0.5, 0.1669], ["Zn", "1d", 0.5, 0.5, 0.5]]}}, "notes_on_the_results": {"notes": ["No lower state came from starting with parallel or opposed spins."]}, "run_times": {"relaxation_and_ground_state": ["The learned potential PET-MAD, first guess at the structure, which DFT may not use (6 atoms): 9 s on 4 vCPUs (AMD EPYC).", "r²SCAN single point, 11 runs: from 11 s (6 atoms, 288 k-points, light settings) to 49 s (12 atoms, 144 k-points, spin-polarised, light settings) on 4 vCPUs (Intel Xeon), summing to 4.3 min.", "r²SCAN relaxation (6 atoms, 384 k-points, 5 steps): 27 s on 4 vCPUs (Intel Xeon).", "r²SCAN single point with band energies (6 atoms, 432 k-points, bands at 205 k-points): 30 s on 4 vCPUs (Intel Xeon).", "r²SCAN single point with density of states (6 atoms, 243 k-points, 1,944-point k-mesh for the density of states): 19 s on 4 vCPUs (Intel Xeon).", "r²SCAN+SOC single point with density of states (6 atoms, 243 k-points, 1,944-point k-mesh for the density of states): 42 s on 16 vCPUs (Intel Xeon).", "Together these used 34 vCPU-minutes."]}}